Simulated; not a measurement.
{"formula": "CdSnO3", "space_group": "R-3", "property": "Mössbauer parameters", "of": {"nucleus": "119Sn"}, "method": {"name": "r²SCAN", "program": "dft", "known_error": "In our tests its isomer shifts missed 27 measured ones by 0.12 mm/s on average, and its splittings were typically a quarter off, and too large for tin(II)."}, "notes": ["The parameters are for atoms at rest. Velocities are for the γ ray of 23.87 keV. The splitting has the sign of eQVzz, for the excited level's tabulated quadrupole moment Q of −132 mb (Stone, IAEA, INDC(NDS)-0833, 2021).", "The isomer shift is against CaSnO₃ or SnO₂, from the density at the nucleus by a straight line that is fitted to the measured shifts of 27 sites. How well it ranks similar crystals hasn't been tested.", "Spin–orbit coupling is left out, which can move the gradients at and beside Sn. In our tests it moved some heavy elements' by next to nothing, and Bi's in Bi₂Se₃ by over half.", "The remaining notes are on the crystal's structure and ground state.", "The gap of an oxide of Zn, Cd, In or tetravalent Sn in r²SCAN is often half the real one."], "values": {"sites": {"Sn": {"isomer_shift_mm_per_s": 0.22, "quadrupole_splitting_mm_per_s": -0.32, "Vzz_1e21_V_per_m2": 3.82, "asymmetry": 0, "Vzz_axis": "along c"}}}, "structure": {"cell": {"a": 5.476, "c": 15.021}, "sites": [["Cd", "6c", 0, 0, 0.1343], ["Sn", "6c", 0, 0, 0.3458], ["O", "18f", 0.0202, 0.3847, 0.9235]], "relaxed_in": "r²SCAN", "starting_structure": "a calculated one from the Materials Project"}, "ground_state": {"method": "r²SCAN", "program": "dft", "energy_above_hull_meV_per_atom": 1, "magnetic_order": "none"}, "notes_on_the_results": {"notes": ["By Löwdin's projections, Sn's valence shell holds 0.85 s and 1.50 p electrons, of which the p orbital along the axis of Vzz holds 0.51 electrons, and the two across it 0.50 each on average. These counts move charge from anions to cations, so they compare only between sites with like neighbours, and to about 0.03 electron. In our tests an imbalance of under 0.2 electron followed the gradient poorly. In a few test crystals an s electron was worth about +3.6 mm/s of shift, and a p electron −0.4."]}, "run_times": {"this_property": ["r²SCAN single point with electric field gradients (10 atoms, 7×7×7 k-mesh): 10 s on 4 vCPUs (AMD EPYC).", "r²SCAN single point (10 atoms, 7×7×7 k-mesh): 15 s on 4 vCPUs (AMD EPYC).", "Together these used 1.7 vCPU-minutes."]}}